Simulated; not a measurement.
{"formula": "CoTaO4", "space_group": "P2/c", "property": "effective masses", "method": {"name": "r²SCAN+U without spin–orbit coupling or phonons, as the bare bands' conductivity masses, averaged over each edge's carriers at 300 K", "program": "The DFT code and BoltzTraP2 26.3.1", "known_error": "We have no test on the edges of a gap that may lie between d levels, whose masses depend strongly on the functional and the U."}, "notes": ["A carrier's mass is the harmonic mean over directions.", "The distance to the next band is the least at one k-point, among the states within 0.1 eV of the edge.", "Coordinates of k are in the reciprocal axes of the conventional cell.", "The remaining notes are on the crystal's structure and ground state.", "In a compound of low-spin Fe, Co or Ni without moments, the gap in r²SCAN+U can be too wide as well as too narrow."], "caution": "Some of these results are doubtful; see the notes after them.", "structure": {"cell": {"a": 4.483, "b": 5.458, "c": 4.928, "beta": 91.62}, "sites": [["Co", "2e", 0, 0.1404, 0.25], ["Ta", "2f", 0.5, 0.6779, 0.25], ["O", "4g", 0.2237, 0.1092, 0.9267], ["O", "4g", 0.2668, 0.3832, 0.4144]], "relaxed_in": "r²SCAN+U (U = 2.3 eV on Co)", "starting_structure": "a calculated one from the Open Quantum Materials Database"}, "values": {"electron_mass_mₑ": 2.0, "electron_masses_by_direction_mₑ": {"at 22° from [101]": 1.3, "along b": 1.8, "at 17° from [10−1]": 4.7}, "electron_density_of_states_mass_mₑ": 5.9, "effective_density_of_conduction_states_at_300_K_per_cm3": 3.6e+20, "conduction_bottom_at": "near k = (0.14, 0, −0.27)", "distance_to_the_next_conduction_band_eV": 0.0, "hole_mass_mₑ": 2.2, "hole_masses_by_direction_mₑ": {"at 14° from the normal to the bc plane": 1.5, "along b": 2.4, "at 14° from c": 3.3}, "hole_density_of_states_mass_mₑ": 2.2, "effective_density_of_valence_states_at_300_K_per_cm3": 8.2e+19, "valence_top_at": "zone-boundary point k = (0.5, 0.5, 0)", "distance_to_the_next_valence_band_eV": 0.47}, "ground_state": {"method": "r²SCAN+U", "program": "dft", "energy_above_hull_meV_per_atom": 60, "magnetic_order": "none"}, "notes_on_the_results": {"notes": ["HSE06 puts the conduction bottom near k = (0.48, 0.5, −0.36), so the electrons' masses may differ from these."]}, "run_times": {"this_property": ["r²SCAN+U single point with band energies, 5 runs (12 atoms, 300 k-points): from 6 s to 14 s (both of those: bands at 320 k-points) on 16 vCPUs (AMD EPYC), summing to 53 s.", "r²SCAN+U single point with band energies (12 atoms, 300 k-points, bands at 1 k-point): 16 s on 4 vCPUs (AMD EPYC).", "BoltzTraP2, band interpolation and Boltzmann transport (12 atoms, 6 bands, 643 irreducible k-points): 10 s on 4 vCPUs (Intel Xeon).", "Together these used 16 vCPU-minutes."]}}